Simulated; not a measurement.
{"formula": "BaB2O4", "space_group": "R-3c", "property": "Seebeck coefficient against doping and temperature", "of": {"carriers": "electrons"}, "method": {"name": "Boltzmann equation at a constant relaxation time, on HSE06's bands with spin–orbit coupling, as our own script fitted them to its levels and r²SCAN's", "program": "The DFT code and BoltzTraP2 26.3.1", "known_error": "In our only tests with gaps over 1 eV in r²SCAN, on three oxides and TiCoSb, whose gaps reach 2.2 eV, it fell short of all 14 measured coefficients, typically by a third. Our checks add no k-points between the lines that a note describes, so a value can occasionally be off by several times what they show, above all where many bands cross near an edge, as in a supercell."}, "notes": ["Each mass is that of one parabolic band with as many electrons and the same conductivity or Seebeck coefficient.", "The values without an axis are for grains of all orientations side by side.", "While one sign of carrier conducts, the coefficient depends on how the relaxation time changes with energy, and not on its length. The second set of values has scattering in proportion to the density of states, which in doped crystals missed measurements by more, nearly always falling short, and sometimes had the wrong sign.", "The highest power factor is sought among the dopings of 10¹⁷ to 10²¹ per cm³ that give the coefficient the carriers' own sign, and leave the Fermi level within 0.5 eV of the gap.", "Doping only moves the Fermi level in the static crystal's bands, which is crude at 10²¹ per cm³. Phonon drag and polarons are left out, and whether the crystal can be so doped or so heated isn't calculated.", "The remaining notes are on the crystal's structure and ground state.", "A real form can lie above another if it is made at high pressure or temperature. DFT can also misrank two forms, as r²SCAN puts rutile above anatase, and hcp Co above bcc.", "The gap in r²SCAN is typically 20 to 30% too narrow, by our tests."], "values": {"net_doping_per_cm3": [1e+18, 1e+19, 1e+20, 1e+21], "seebeck_coefficient_microvolt_per_K": {"300 K": [-426, -234, -80, null], "600 K": [-517, -321, -142, null], "900 K": [-571, -373, -186, null]}, "seebeck_coefficient_with_scattering_by_density_of_states_microvolt_per_K": {"300 K": [-380, -191, -52, null], "600 K": [-468, -273, -101, null], "900 K": [-519, -323, -139, null]}, "seebeck_coefficient_by_axis_microvolt_per_K": {"a": {"300 K": [-426, -234, -80, null], "600 K": [-517, -321, -142, null], "900 K": [-570, -373, -186, null]}, "c": {"300 K": [-426, -234, -80, null], "600 K": [-517, -321, null, null], "900 K": [-571, -374, -186, null]}}, "conductivity_over_relaxation_time_1e18_per_ohm_m_s": {"300 K": [0.047, 0.47, 4.5, null], "600 K": [0.046, 0.45, 4.4, null], "900 K": [0.044, 0.44, 4.3, null]}, "conductivity_over_relaxation_time_by_axis_1e18_per_ohm_m_s": {"a": {"300 K": [0.041, 0.41, 3.9, null], "600 K": [0.04, 0.39, 3.8, null], "900 K": [0.038, 0.38, 3.7, null]}, "c": {"300 K": [0.06, 0.59, 5.8, null], "600 K": [0.058, 0.57, 5.6, null], "900 K": [0.056, 0.55, 5.4, null]}}, "fermi_level_above_the_conduction_band_bottom_eV": {"300 K": [-0.06, 0.0, 0.12, null], "600 K": [-0.18, -0.06, 0.11, null], "900 K": [-0.32, -0.14, 0.07, null]}, "conductivity_mass_in_electron_masses": {"300 K": [0.6, 0.6, 0.62, null], "600 K": [0.62, 0.62, 0.64, null], "900 K": [0.64, 0.64, 0.66, null]}, "seebeck_mass_in_electron_masses": {"300 K": [0.59, 0.59, 0.6, null], "600 K": [0.6, 0.6, 0.61, null], "900 K": [0.61, 0.61, 0.61, null]}, "highest_power_factor_over_relaxation_time_1e10_W_per_m_K2_s": {"300 K": 3.2, "600 K": null, "900 K": 16}, "doping_at_that_power_factor_per_cm3": {"300 K": 4e+19, "600 K": null, "900 K": 2e+20}, "seebeck_coefficient_at_that_power_factor_microvolt_per_K": {"300 K": -128, "600 K": null, "900 K": -140}, "gap_of_these_bands_eV": 6.19}, "structure": {"cell": {"a": 7.247, "c": 39.425}, "sites": [["Ba", "6a", 0, 0, 0.25], ["Ba", "12c", 0, 0, 0.1506], ["B", "36f", 0.0347, 0.2115, 0.4621], ["O", "36f", 0.0098, 0.2704, 0.7974], ["O", "36f", 0.0333, 0.2051, 0.5388]], "relaxed_in": "r²SCAN", "starting_structure": "a measured one from the Crystallography Open Database"}, "ground_state": {"method": "r²SCAN", "program": "dft", "energy_above_hull_meV_per_atom": 8, "magnetic_order": "none"}, "notes_on_the_results": {"notes": ["The bands are r²SCAN's, corrected by a fit to HSE06's own levels at 34 k-points. Near the edges the fit misses a point that is left out of it by about 3 meV, on average.", "The bands have a gap of 6.19 eV, against a gap of 5.07 eV in r²SCAN with spin–orbit coupling.", "The sums count the calculated bands' states within 1.2 eV of the band edges, with BoltzTraP2's limit on the Fermi function's argument (fd._FD_XMAX) set to 60. For the second set, our script finds the mean squared velocity at each energy in bins of 0.005 meV, on up to eight randomly shifted k-meshes.", "BoltzTraP2 interpolated the bands from 131 k-points that symmetry leaves distinct, and misses further points near the edges by about 2 meV. The crystal's lattice planes lie up to 13.1 Å apart, so each k-point near a band edge was put on a line of 12 across the zone, at right angles to those planes. As a check, the sums were repeated with lines of half as many, and with a Fourier series that is smoother from one line to the next, each time with other random shifts. That changes the given tables of Seebeck coefficients and conductivities by 5% or less, with a coefficient's size taken as at least 86 μV/K and at most 500. Any that it changes by over 5%, or doesn't give, is null, as is an axis's coefficient wherever its conductivity is. So is any mass or power factor that rests on one, or itself changes by over 10%, or whose best doping isn't settled.", "A Seebeck coefficient is also null where the Fermi level would lie over 0.5 eV beyond the gap, which wasn't calculated.", "The remaining notes are on the crystal's structure and ground state.", "The crystal lies 8 meV per atom above another structure of this formula, one from our own calculations in space group P2_1/c."]}, "run_times": {"this_property": ["r²SCAN+SOC single point with band energies, 5 runs (42 atoms, 25 k-points): from 16 s (bands at 4 k-points) to 86 s (bands at 64 k-points) on 16 vCPUs, summing to 2.8 min.", "Gaussian-process model of a hybrid's correction to the bands, 3 runs: 1 to 2 s each on 4 vCPUs (Intel Xeon), summing to 4 s.", "HSE06+SOC single point with band energies, 5 runs (42 atoms, 16 k-points, bands at 6 k-points, light settings): 3.6 to 6.5 min each on 16 vCPUs, summing to 25 min.", "r²SCAN+SOC single point with band energies, 2 runs (42 atoms, 25 k-points): 1.8 min (bands at 41 k-points) and 3.2 min (bands at 40 k-points) on 16 vCPUs (Intel Xeon).", "BoltzTraP2, band interpolation and Boltzmann transport, 3 runs (42 atoms, 23 bands): from 18 s (77 irreducible k-points) to 25 s (131 irreducible k-points) on 4 vCPUs (AMD EPYC), summing to 64 s.", "Together these used 8.9 vCPU-hours."]}}